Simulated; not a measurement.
{"material": "monolayer WSi₂N₄ on Pd(110)", "family": "contacts to monolayer semiconductors", "design": {"channel": "WSi2N4", "contact": "Pd", "face": "(110)"}, "system": "monolayer WSi₂N₄ on Pd(110)", "channel": "WSi₂N₄", "contact": "Pd", "contact_structure": "fcc", "contact_face": "(110)", "method": "One unstrained sheet on a slab of the contact, relaxed in r²SCAN+rVV10 by our DFT code, with 0.1 eV of Gaussian smearing, from a structure that the learned potential PET-MAD had chosen and relaxed. The Fermi level and the electrostatic potential are from r²SCAN+rVV10 single points in our DFT code. The work of separation is from r²SCAN+rVV10 single points on the whole and its two parts, in our DFT code. The free sheet's HSE06 band edges, from our DFT code, with corrections for spin–orbit coupling and the k-mesh from r²SCAN+rVV10 in VASP 6.6.1 (our patched build), are placed by the electrostatic potential at the sheet's innermost atoms. The values are the cells' weighted mean. The sheet can shift the work function even of this contact's underside, so that is taken from a single point on each bare slab, with the contact's atoms left in place, in r²SCAN+rVV10 in our DFT code. The change in the vacuum level is counted from that bare underside too, so it includes any change that the sheet makes by moving the contact's top atoms.", "check_against_measurements": {"summary": "Against published spectra of 18 monolayers on clean conductors (such as those of Bruix et al.), hole barriers were 0.20 eV off (root mean square, and 0.64 at worst), and the change from one channel to another 0.13 eV off, while three monolayer transistors' electron barriers (Xing et al. and Liu et al.) were 0.16 to 0.63 eV under the calculated ones. The change from one contact to another is much less sure: in those spectra it was 0.23 eV off, no better than predicting no change (0.20), and in devices, mostly of thicker flakes that were calculated as one sheet, it was 0.34 eV off against 0.42, a gain that rests on one laboratory's series, with only 5 of 14 large calculated changes measured at half their size or more. One more measured contact gave no result, as its relaxation didn't settle. A later comparison, with one spectrum each of MoSSe, WSSe, PtTe₂, phosphorene, arsenene and PbI₂ (such as that of Sakano et al.), was worse: their hole barriers were 0.38 eV off (0.73 for phosphorene), and a change of channel 0.41 eV, against 0.73 for predicting none. Beyond those, only the dichalcogenides of Mo and W, PtSe₂, InSe and GaSe were compared. The other properties, the metallic compounds and most of the other contacts weren't.", "properties": {"electron barrier": {"bar": "missed, with an error of 0.23 eV in a change of contact in spectra, against 0.20 for predicting no change, though it met the bar in devices and, over all the spectra, for a change of channel", "least_change_taken_as_resolved": "0.45 eV"}, "hole barrier": {"bar": "missed, with an error of 0.23 eV in a change of contact in spectra, against 0.20 for predicting no change, though it met the bar in devices and, over all the spectra, for a change of channel", "least_change_taken_as_resolved": "0.45 eV"}}, "failed": {"a barrier's change between two contacts, against spectra": "an error in a change of 0.23 eV, against a bar of 0.40 and 0.20 for predicting no change, though it beat that against devices"}}, "limits": "This is an ideal, clean and static contact to an undoped sheet, unlike a metal that is evaporated straight onto one. The free sheet's edges are moved rigidly, which leaves out the contact's screening of the gap and the mixing of their states. Barriers read from transistors can be far lower. Only pure Fe, Co and Ni have spin, and no charge density wave is looked for, though a contact's free top layer can relax into one. A thin slab's work function and the change in its vacuum level swing with its thickness, and the sheet can settle differently on each slab. Here the two slabs' changes are 0.14 eV apart (2.8% of the work function).", "definitions": "The electron barrier is the sheet's conduction edge less the Fermi level, and the hole barrier the Fermi level less its valence edge. The spacing is between the two facing planes of atoms. Each element of the sheet's lower face counts as a plane of its own, and the spacing is to the mean height of whichever lies lower. The work of separation parts the two without letting either relax.", "free_sheet": {"structure": "MoSi₂N₄ type (α₁)", "lattice_A": [2.892, 2.892], "ionisation_energy_eV": 5.548, "electron_affinity_eV": 2.854}, "values": {"electron_barrier_eV": 1.042, "hole_barrier_eV": 1.652, "work_function_of_slab_underside_eV": 4.975, "vacuum_level_change_on_adding_sheet_eV": -1.077, "rigid_work_of_separation_J_per_m2": 0.749, "spacing_between_outer_planes_A": 2.352}, "cells": [{"contact_thickness": "6 planes", "contact_strains": [-0.0164, -0.0363], "area_A2": 101.39, "weight": 0.5, "values": {"electron_barrier_eV": 0.991, "hole_barrier_eV": 1.704, "work_function_of_slab_underside_eV": 4.991, "vacuum_level_change_on_adding_sheet_eV": -1.146, "rigid_work_of_separation_J_per_m2": 0.774, "spacing_between_outer_planes_A": 2.322}, "largest_force_eV_per_A": 0.028, "structure_from_learned_potential": {"cell_A": [[-1.446, 7.513, 0.0], [-13.013, -2.504, 0.0], [0.0, 0.0, 30.446]], "symbols": ["W", "N", "Si", "N", "N", "Si", "N", "W", "N", "Si", "N", "N", "Si", "N", "W", "N", "Si", "N", "N", "Si", "N", "W", "N", "Si", "N", "N", "Si", "N", "W", "N", "Si", "N", "N", "Si", "N", "W", "N", "Si", "N", "N", "Si", "N", "W", "N", "Si", "N", "N", "Si", "N", "W", "N", "Si", "N", "N", "Si", "N", "W", "N", "Si", "N", "N", "Si", "N", "W", "N", "Si", "N", "N", "Si", "N", "W", "N", "Si", "N", "N", "Si", "N", "W", "N", "Si", "N", "N", "Si", "N", "W", "N", "Si", "N", "N", "Si", "N", "W", "N", "Si", "N", "N", "Si", "N", "Pd", "Pd", "Pd", "Pd", "Pd", "Pd", "Pd", "Pd", "Pd", "Pd", "Pd", "Pd", "Pd", "Pd", "Pd", "Pd", "Pd", "Pd", "Pd", "Pd", "Pd", "Pd", "Pd", "Pd", "Pd", "Pd", "Pd", "Pd", "Pd", "Pd", "Pd", "Pd", "Pd", "Pd", "Pd", "Pd", "Pd", "Pd", "Pd", "Pd", "Pd", "Pd", "Pd", "Pd", "Pd", "Pd", "Pd", "Pd", "Pd", "Pd", "Pd", "Pd", "Pd", "Pd", "Pd", "Pd", "Pd", "Pd", "Pd", "Pd"], "positions_A": [[-17.728, 3.498, 19.941], [-17.73, 5.167, 21.205], [-17.728, 5.164, 22.933], [-16.282, 4.33, 23.44], [-17.738, 5.164, 18.657], [-17.74, 5.173, 16.936], [-16.3, 4.323, 16.43], [-19.176, 6.001, 19.938], [-19.175, 7.669, 21.209], [-19.174, 7.669, 22.937], [-17.728, 6.834, 23.442], [-19.177, 7.668, 18.67], [-19.166, 7.678, 16.955], [-17.724, 6.846, 16.446], [-14.834, 3.496, 19.937], [-14.839, 5.164, 21.204], [-14.837, 5.163, 22.932], [-13.391, 4.329, 23.441], [-14.845, 5.159, 18.658], [-14.842, 5.166, 16.933], [-13.396, 4.322, 16.444], [-16.285, 5.999, 19.934], [-16.283, 7.668, 21.207], [-16.282, 7.668, 22.934], [-14.836, 6.833, 23.441], [-16.284, 7.672, 18.671], [-16.278, 7.67, 16.958], [-14.836, 6.838, 16.456], [-17.728, 8.505, 19.941], [-17.728, 10.175, 21.207], [-17.728, 10.173, 22.934], [-16.282, 9.338, 23.441], [-17.722, 10.177, 18.67], [-17.732, 10.169, 16.957], [-16.277, 9.34, 16.445], [-11.942, 3.494, 19.939], [-11.947, 5.164, 21.208], [-11.946, 5.163, 22.935], [-10.499, 4.329, 23.445], [-11.949, 5.163, 18.667], [-11.943, 5.155, 16.945], [-10.494, 4.323, 16.471], [-13.393, 5.997, 19.935], [-13.392, 7.667, 21.208], [-13.391, 7.667, 22.935], [-11.944, 6.833, 23.443], [-13.387, 7.671, 18.668], [-13.39, 7.66, 16.953], [-11.946, 6.826, 16.439], [-14.835, 8.503, 19.94], [-14.836, 10.174, 21.206], [-14.837, 10.172, 22.934], [-13.39, 9.337, 23.442], [-14.828, 10.17, 18.665], [-14.832, 10.171, 16.95], [-13.375, 9.334, 16.434], [-9.051, 3.495, 19.942], [-9.054, 5.165, 21.212], [-9.053, 5.164, 22.939], [-7.606, 4.33, 23.446], [-9.053, 5.17, 18.676], [-9.052, 5.153, 16.96], [-7.604, 4.331, 16.48], [-10.501, 5.999, 19.941], [-10.5, 7.669, 21.21], [-10.499, 7.668, 22.937], [-9.052, 6.835, 23.445], [-10.499, 7.67, 18.664], [-10.505, 7.661, 16.948], [-9.063, 6.825, 16.43], [-11.944, 8.503, 19.942], [-11.944, 10.173, 21.21], [-11.945, 10.172, 22.937], [-10.498, 9.338, 23.445], [-11.938, 10.165, 18.669], [-11.932, 10.174, 16.952], [-10.481, 9.335, 16.434], [-6.161, 3.496, 19.943], [-6.161, 5.167, 21.211], [-6.161, 5.164, 22.938], [-4.714, 4.33, 23.443], [-6.159, 5.172, 18.678], [-6.164, 5.158, 16.965], [-4.716, 4.336, 16.467], [-7.608, 6.002, 19.944], [-7.608, 7.672, 21.209], [-7.607, 7.669, 22.937], [-6.16, 6.835, 23.443], [-7.614, 7.671, 18.661], [-7.619, 7.67, 16.946], [-6.18, 6.828, 16.43], [-9.054, 8.505, 19.941], [-9.053, 10.174, 21.211], [-9.053, 10.173, 22.939], [-7.606, 9.339, 23.445], [-9.051, 10.167, 18.671], [-9.04, 10.18, 16.954], [-7.596, 9.343, 16.434], [-0.804, 3.75, 14.081], [0.07, 0.002, 14.1], [-3.378, 3.197, 14.084], [-2.518, -0.513, 14.114], [-5.985, 2.686, 14.108], [-5.134, -0.983, 14.109], [-8.618, 2.23, 14.113], [-7.762, -1.449, 14.115], [-11.234, 1.768, 14.103], [-10.369, -1.952, 14.099], [-12.8, 3.399, 12.681], [-12.084, -0.371, 12.691], [-2.39, 5.374, 12.681], [-1.656, 1.611, 12.687], [-4.992, 4.859, 12.702], [-4.258, 1.111, 12.677], [-7.594, 4.379, 12.712], [-6.873, 0.624, 12.674], [-10.198, 3.907, 12.703], [-9.485, 0.135, 12.683], [-10.411, -2.003, 11.28], [-11.134, 1.753, 11.28], [0.0, 0.0, 11.28], [-0.723, 3.757, 11.28], [-2.603, -0.501, 11.28], [-3.326, 3.256, 11.28], [-5.205, -1.002, 11.28], [-5.928, 2.755, 11.28], [-7.808, -1.503, 11.28], [-8.531, 2.254, 11.28], [-9.471, 0.125, 9.816], [-10.194, 3.882, 9.816], [-12.074, -0.376, 9.816], [-12.796, 3.381, 9.816], [-1.663, 1.628, 9.816], [-2.386, 5.384, 9.816], [-4.266, 1.127, 9.816], [-4.988, 4.884, 9.816], [-6.868, 0.626, 9.816], [-7.591, 4.383, 9.816], [-8.531, 2.254, 8.361], [-9.254, 6.011, 8.361], [-11.134, 1.753, 8.361], [-11.857, 5.51, 8.361], [-0.723, 3.757, 8.361], [-1.446, 7.513, 8.361], [-3.326, 3.256, 8.361], [-4.049, 7.012, 8.361], [-5.928, 2.755, 8.361], [-6.651, 6.512, 8.361], [-7.591, 4.383, 7.0], [-6.868, 0.626, 7.0], [-10.194, 3.882, 7.0], [-9.471, 0.125, 7.0], [-12.796, 3.381, 7.0], [-12.074, -0.376, 7.0], [-2.386, 5.384, 7.0], [-1.663, 1.628, 7.0], [-4.988, 4.884, 7.0], [-4.266, 1.127, 7.0]]}, "structure_after_dft": {"cell_A": [[-1.446, 7.513, 0.0], [-13.013, -2.504, 0.0], [0.0, 0.0, 30.446]], "symbols": ["W", "N", "Si", "N", "N", "Si", "N", "W", "N", "Si", "N", "N", "Si", "N", "W", "N", "Si", "N", "N", "Si", "N", "W", "N", "Si", "N", "N", "Si", "N", "W", "N", "Si", "N", "N", "Si", "N", "W", "N", "Si", "N", "N", "Si", "N", "W", "N", "Si", "N", "N", "Si", "N", "W", "N", "Si", "N", "N", "Si", "N", "W", "N", "Si", "N", "N", "Si", "N", "W", "N", "Si", "N", "N", "Si", "N", "W", "N", "Si", "N", "N", "Si", "N", "W", "N", "Si", "N", "N", "Si", "N", "W", "N", "Si", "N", "N", "Si", "N", "W", "N", "Si", "N", "N", "Si", "N", "Pd", "Pd", "Pd", "Pd", "Pd", "Pd", "Pd", "Pd", "Pd", "Pd", "Pd", "Pd", "Pd", "Pd", "Pd", "Pd", "Pd", "Pd", "Pd", "Pd", "Pd", "Pd", "Pd", "Pd", "Pd", "Pd", "Pd", "Pd", "Pd", "Pd", "Pd", "Pd", "Pd", "Pd", "Pd", "Pd", "Pd", "Pd", "Pd", "Pd", "Pd", "Pd", "Pd", "Pd", "Pd", "Pd", "Pd", "Pd", "Pd", "Pd", "Pd", "Pd", "Pd", "Pd", "Pd", "Pd", "Pd", "Pd", "Pd", "Pd"], "positions_A": [[-17.741, 3.483, 19.913], [-17.742, 5.152, 21.159], [-17.741, 5.151, 22.894], [-16.295, 4.316, 23.387], [-17.75, 5.147, 18.646], [-17.754, 5.157, 16.904], [-16.316, 4.303, 16.434], [-19.188, 5.985, 19.909], [-19.188, 7.654, 21.164], [-19.187, 7.655, 22.898], [-17.742, 6.819, 23.391], [-19.188, 7.655, 18.664], [-19.178, 7.664, 16.93], [-17.735, 6.833, 16.453], [-14.847, 3.481, 19.908], [-14.85, 5.15, 21.156], [-14.85, 5.15, 22.891], [-13.404, 4.315, 23.386], [-14.857, 5.144, 18.641], [-14.853, 5.151, 16.889], [-13.406, 4.299, 16.449], [-16.297, 5.983, 19.903], [-16.296, 7.651, 21.162], [-16.295, 7.654, 22.897], [-14.85, 6.818, 23.389], [-16.296, 7.658, 18.667], [-16.29, 7.656, 16.937], [-14.847, 6.833, 16.463], [-17.742, 8.49, 19.915], [-17.74, 10.161, 21.163], [-17.741, 10.159, 22.896], [-16.295, 9.324, 23.389], [-17.737, 10.161, 18.666], [-17.744, 10.155, 16.939], [-16.292, 9.326, 16.453], [-11.955, 3.48, 19.907], [-11.96, 5.149, 21.157], [-11.958, 5.15, 22.892], [-10.513, 4.315, 23.388], [-11.96, 5.148, 18.648], [-11.953, 5.141, 16.899], [-10.502, 4.304, 16.471], [-13.406, 5.981, 19.902], [-13.403, 7.65, 21.162], [-13.404, 7.653, 22.896], [-11.958, 6.818, 23.389], [-13.401, 7.658, 18.665], [-13.403, 7.649, 16.937], [-11.96, 6.824, 16.447], [-14.848, 8.488, 19.916], [-14.847, 10.16, 21.161], [-14.849, 10.158, 22.895], [-13.403, 9.323, 23.388], [-14.843, 10.153, 18.66], [-14.846, 10.155, 16.931], [-13.392, 9.319, 16.438], [-9.064, 3.481, 19.91], [-9.068, 5.15, 21.162], [-9.066, 5.15, 22.896], [-7.62, 4.316, 23.391], [-9.065, 5.155, 18.661], [-9.063, 5.14, 16.922], [-7.612, 4.317, 16.476], [-10.514, 5.983, 19.908], [-10.511, 7.652, 21.163], [-10.512, 7.654, 22.897], [-9.065, 6.819, 23.391], [-10.51, 7.657, 18.66], [-10.52, 7.651, 16.933], [-9.079, 6.819, 16.43], [-11.956, 8.488, 19.915], [-11.956, 10.16, 21.161], [-11.958, 10.158, 22.896], [-10.512, 9.324, 23.39], [-11.952, 10.149, 18.659], [-11.948, 10.16, 16.925], [-10.496, 9.32, 16.436], [-6.174, 3.482, 19.914], [-6.174, 5.152, 21.164], [-6.174, 5.151, 22.898], [-4.728, 4.316, 23.391], [-6.172, 5.157, 18.668], [-6.176, 5.145, 16.938], [-4.727, 4.323, 16.471], [-7.622, 5.986, 19.913], [-7.62, 7.656, 21.163], [-7.62, 7.655, 22.897], [-6.173, 6.821, 23.39], [-7.625, 7.656, 18.654], [-7.634, 7.659, 16.924], [-6.198, 6.815, 16.431], [-9.066, 8.49, 19.914], [-9.066, 10.16, 21.163], [-9.066, 10.159, 22.898], [-7.62, 9.324, 23.392], [-9.063, 10.154, 18.66], [-9.054, 10.167, 16.923], [-7.607, 9.329, 16.437], [-0.785, 3.767, 14.082], [0.033, 0.007, 14.152], [-3.361, 3.217, 14.076], [-2.565, -0.489, 14.164], [-5.959, 2.702, 14.112], [-5.17, -0.985, 14.138], [-8.581, 2.233, 14.135], [-7.778, -1.482, 14.142], [-11.205, 1.77, 14.13], [-10.384, -1.983, 14.138], [-12.802, 3.404, 12.74], [-12.08, -0.376, 12.752], [-2.397, 5.395, 12.74], [-1.652, 1.607, 12.746], [-4.995, 4.875, 12.758], [-4.256, 1.104, 12.732], [-7.595, 4.379, 12.766], [-6.877, 0.619, 12.728], [-10.197, 3.899, 12.76], [-9.488, 0.131, 12.743], [-10.411, -2.003, 11.331], [-11.134, 1.753, 11.331], [0.0, 0.0, 11.331], [-0.723, 3.757, 11.331], [-2.603, -0.501, 11.331], [-3.326, 3.256, 11.331], [-5.205, -1.002, 11.331], [-5.928, 2.755, 11.331], [-7.808, -1.503, 11.331], [-8.531, 2.254, 11.331], [-9.471, 0.125, 9.908], [-10.194, 3.882, 9.908], [-12.074, -0.376, 9.908], [-12.796, 3.381, 9.908], [-1.663, 1.628, 9.908], [-2.386, 5.384, 9.908], [-4.266, 1.127, 9.908], [-4.988, 4.884, 9.908], [-6.868, 0.626, 9.908], [-7.591, 4.383, 9.908], [-8.531, 2.254, 8.462], [-9.254, 6.011, 8.462], [-11.134, 1.753, 8.462], [-11.857, 5.51, 8.462], [-0.723, 3.757, 8.462], [-1.446, 7.513, 8.462], [-3.326, 3.256, 8.462], [-4.049, 7.012, 8.462], [-5.928, 2.755, 8.462], [-6.651, 6.512, 8.462], [-7.591, 4.383, 7.137], [-6.868, 0.626, 7.137], [-10.194, 3.882, 7.137], [-9.471, 0.125, 7.137], [-12.796, 3.381, 7.137], [-12.074, -0.376, 7.137], [-2.386, 5.384, 7.137], [-1.663, 1.628, 7.137], [-4.988, 4.884, 7.137], [-4.266, 1.127, 7.137]]}}, {"contact_thickness": "7 planes", "contact_strains": [-0.0164, -0.0363], "area_A2": 101.39, "weight": 0.5, "values": {"electron_barrier_eV": 1.094, "hole_barrier_eV": 1.6, "work_function_of_slab_underside_eV": 4.959, "vacuum_level_change_on_adding_sheet_eV": -1.009, "rigid_work_of_separation_J_per_m2": 0.725, "spacing_between_outer_planes_A": 2.381}, "largest_force_eV_per_A": 0.009, "structure_from_learned_potential": {"cell_A": [[-1.446, 7.513, 0.0], [-13.013, -2.504, 0.0], [0.0, 0.0, 31.882]], "symbols": ["W", "N", "Si", "N", "N", "Si", "N", "W", "N", "Si", "N", "N", "Si", "N", "W", "N", "Si", "N", "N", "Si", "N", "W", "N", "Si", "N", "N", "Si", "N", "W", "N", "Si", "N", "N", "Si", "N", "W", "N", "Si", "N", "N", "Si", "N", "W", "N", "Si", "N", "N", "Si", "N", "W", "N", "Si", "N", "N", "Si", "N", "W", "N", "Si", "N", "N", "Si", "N", "W", "N", "Si", "N", "N", "Si", "N", "W", "N", "Si", "N", "N", "Si", "N", "W", "N", "Si", "N", "N", "Si", "N", "W", "N", "Si", "N", "N", "Si", "N", "W", "N", "Si", "N", "N", "Si", "N", "Pd", "Pd", "Pd", "Pd", "Pd", "Pd", "Pd", "Pd", "Pd", "Pd", "Pd", "Pd", "Pd", "Pd", "Pd", "Pd", "Pd", "Pd", "Pd", "Pd", "Pd", "Pd", "Pd", "Pd", "Pd", "Pd", "Pd", "Pd", "Pd", "Pd", "Pd", "Pd", "Pd", "Pd", "Pd", "Pd", "Pd", "Pd", "Pd", "Pd", "Pd", "Pd", "Pd", "Pd", "Pd", "Pd", "Pd", "Pd", "Pd", "Pd", "Pd", "Pd", "Pd", "Pd", "Pd", "Pd", "Pd", "Pd", "Pd", "Pd", "Pd", "Pd", "Pd", "Pd", "Pd", "Pd", "Pd", "Pd", "Pd", "Pd"], "positions_A": [[-14.412, 5.25, 21.38], [-14.412, 6.92, 22.647], [-14.415, 6.916, 24.373], [-12.968, 6.082, 24.88], [-14.406, 6.923, 20.109], [-14.413, 6.915, 18.395], [-12.96, 6.086, 17.884], [-15.858, 7.756, 21.38], [-15.86, 9.425, 22.644], [-15.862, 9.422, 24.372], [-14.415, 8.587, 24.879], [-15.866, 9.423, 20.096], [-15.867, 9.432, 18.375], [-14.427, 8.582, 17.869], [-11.519, 5.248, 21.377], [-11.52, 6.919, 22.644], [-11.523, 6.916, 24.371], [-10.077, 6.081, 24.878], [-11.513, 6.916, 20.102], [-11.514, 6.918, 18.386], [-10.058, 6.081, 17.871], [-12.964, 7.754, 21.376], [-12.969, 9.423, 22.642], [-12.97, 9.421, 24.37], [-11.524, 8.586, 24.878], [-12.974, 9.418, 20.096], [-12.97, 9.426, 18.371], [-11.524, 8.582, 17.88], [-14.414, 10.257, 21.372], [-14.413, 11.926, 22.646], [-14.415, 11.925, 24.373], [-12.968, 11.09, 24.879], [-14.413, 11.93, 20.109], [-14.406, 11.929, 18.396], [-12.964, 11.098, 17.893], [-8.628, 5.248, 21.377], [-8.629, 6.918, 22.644], [-8.632, 6.916, 24.372], [-7.186, 6.082, 24.88], [-8.622, 6.912, 20.104], [-8.614, 6.922, 18.386], [-7.163, 6.082, 17.869], [-10.072, 7.753, 21.374], [-10.078, 9.422, 22.643], [-10.078, 9.42, 24.37], [-8.632, 8.586, 24.879], [-10.079, 9.422, 20.102], [-10.071, 9.415, 18.38], [-8.622, 8.584, 17.904], [-11.522, 10.256, 21.372], [-11.522, 11.926, 22.644], [-11.523, 11.924, 24.371], [-10.077, 11.09, 24.878], [-11.517, 11.93, 20.104], [-11.518, 11.92, 18.388], [-10.074, 11.087, 17.874], [-5.738, 5.25, 21.377], [-5.738, 6.919, 22.647], [-5.74, 6.917, 24.374], [-4.294, 6.083, 24.882], [-5.734, 6.914, 20.106], [-5.722, 6.927, 18.389], [-4.277, 6.09, 17.872], [-7.181, 7.754, 21.377], [-7.186, 9.424, 22.647], [-7.186, 9.421, 24.374], [-5.74, 8.587, 24.882], [-7.182, 9.429, 20.111], [-7.179, 9.414, 18.394], [-5.731, 8.591, 17.915], [-8.631, 10.258, 21.376], [-8.631, 11.927, 22.644], [-8.632, 11.925, 24.372], [-7.186, 11.092, 24.88], [-8.628, 11.93, 20.099], [-8.632, 11.921, 18.383], [-7.189, 11.086, 17.866], [-2.847, 5.25, 21.376], [-2.846, 6.919, 22.648], [-2.848, 6.917, 24.375], [-1.401, 6.082, 24.881], [-2.847, 6.918, 20.109], [-2.834, 6.928, 18.393], [-1.392, 6.096, 17.885], [-4.29, 7.755, 21.38], [-4.292, 9.425, 22.649], [-4.294, 9.422, 24.376], [-2.847, 8.587, 24.882], [-4.288, 9.431, 20.115], [-4.291, 9.418, 18.402], [-2.843, 8.595, 17.905], [-5.738, 10.26, 21.38], [-5.739, 11.93, 22.646], [-5.74, 11.926, 24.373], [-4.294, 11.092, 24.881], [-5.742, 11.93, 20.098], [-5.746, 11.93, 18.382], [-4.306, 11.088, 17.868], [-0.642, 3.743, 15.543], [-0.046, -0.053, 15.512], [-3.257, 3.271, 15.54], [-2.655, -0.56, 15.537], [-5.885, 2.805, 15.543], [-5.287, -1.022, 15.542], [-8.493, 2.304, 15.526], [-7.901, -1.49, 15.531], [-11.067, 1.755, 15.527], [-10.484, -2.013, 15.508], [-12.791, 3.363, 14.123], [-12.077, -0.387, 14.117], [-2.379, 5.369, 14.115], [-1.666, 1.604, 14.135], [-4.993, 4.882, 14.113], [-4.27, 1.124, 14.145], [-7.604, 4.393, 14.118], [-6.872, 0.65, 14.137], [-10.204, 3.886, 14.125], [-9.474, 0.142, 14.118], [-10.411, -2.003, 12.704], [-11.134, 1.753, 12.704], [0.0, 0.0, 12.704], [-0.723, 3.757, 12.704], [-2.603, -0.501, 12.704], [-3.326, 3.256, 12.704], [-5.205, -1.002, 12.704], [-5.928, 2.755, 12.704], [-7.808, -1.503, 12.704], [-8.531, 2.254, 12.704], [-9.471, 0.125, 11.26], [-10.194, 3.882, 11.26], [-12.074, -0.376, 11.26], [-12.796, 3.381, 11.26], [-1.663, 1.628, 11.26], [-2.386, 5.384, 11.26], [-4.266, 1.127, 11.26], [-4.988, 4.884, 11.26], [-6.868, 0.626, 11.26], [-7.591, 4.383, 11.26], [-8.531, 2.254, 9.824], [-9.254, 6.011, 9.824], [-11.134, 1.753, 9.824], [-11.857, 5.51, 9.824], [-0.723, 3.757, 9.824], [-1.446, 7.513, 9.824], [-3.326, 3.256, 9.824], [-4.049, 7.012, 9.824], [-5.928, 2.755, 9.824], [-6.651, 6.512, 9.824], [-7.591, 4.383, 8.36], [-6.868, 0.626, 8.36], [-10.194, 3.882, 8.36], [-9.471, 0.125, 8.36], [-12.796, 3.381, 8.36], [-12.074, -0.376, 8.36], [-2.386, 5.384, 8.36], [-1.663, 1.628, 8.36], [-4.988, 4.884, 8.36], [-4.266, 1.127, 8.36], [-6.651, 6.512, 7.0], [-5.928, 2.755, 7.0], [-9.254, 6.011, 7.0], [-8.531, 2.254, 7.0], [-11.857, 5.51, 7.0], [-11.134, 1.753, 7.0], [-14.459, 5.009, 7.0], [-13.736, 1.252, 7.0], [-4.049, 7.012, 7.0], [-3.326, 3.256, 7.0]]}, "structure_after_dft": {"cell_A": [[-1.446, 7.513, 0.0], [-13.013, -2.504, 0.0], [0.0, 0.0, 31.882]], "symbols": ["W", "N", "Si", "N", "N", "Si", "N", "W", "N", "Si", "N", "N", "Si", "N", "W", "N", "Si", "N", "N", "Si", "N", "W", "N", "Si", "N", "N", "Si", "N", "W", "N", "Si", "N", "N", "Si", "N", "W", "N", "Si", "N", "N", "Si", "N", "W", "N", "Si", "N", "N", "Si", "N", "W", "N", "Si", "N", "N", "Si", "N", "W", "N", "Si", "N", "N", "Si", "N", "W", "N", "Si", "N", "N", "Si", "N", "W", "N", "Si", "N", "N", "Si", "N", "W", "N", "Si", "N", "N", "Si", "N", "W", "N", "Si", "N", "N", "Si", "N", "W", "N", "Si", "N", "N", "Si", "N", "Pd", "Pd", "Pd", "Pd", "Pd", "Pd", "Pd", "Pd", "Pd", "Pd", "Pd", "Pd", "Pd", "Pd", "Pd", "Pd", "Pd", "Pd", "Pd", "Pd", "Pd", "Pd", "Pd", "Pd", "Pd", "Pd", "Pd", "Pd", "Pd", "Pd", "Pd", "Pd", "Pd", "Pd", "Pd", "Pd", "Pd", "Pd", "Pd", "Pd", "Pd", "Pd", "Pd", "Pd", "Pd", "Pd", "Pd", "Pd", "Pd", "Pd", "Pd", "Pd", "Pd", "Pd", "Pd", "Pd", "Pd", "Pd", "Pd", "Pd", "Pd", "Pd", "Pd", "Pd", "Pd", "Pd", "Pd", "Pd", "Pd", "Pd"], "positions_A": [[-14.426, 5.234, 21.373], [-14.425, 6.906, 22.621], [-14.426, 6.904, 24.355], [-12.98, 6.069, 24.848], [-14.423, 6.906, 20.124], [-14.428, 6.901, 18.397], [-12.978, 6.072, 17.912], [-15.872, 7.74, 21.371], [-15.872, 9.41, 22.618], [-15.872, 9.409, 24.353], [-14.426, 8.574, 24.846], [-15.88, 9.405, 20.106], [-15.883, 9.414, 18.367], [-14.444, 8.563, 17.892], [-11.533, 5.233, 21.373], [-11.532, 6.905, 22.62], [-11.534, 6.903, 24.354], [-10.088, 6.068, 24.847], [-11.529, 6.898, 20.12], [-11.532, 6.901, 18.391], [-10.079, 6.066, 17.898], [-12.978, 7.74, 21.368], [-12.981, 9.408, 22.615], [-12.98, 9.408, 24.351], [-11.535, 8.574, 24.845], [-12.987, 9.403, 20.102], [-12.983, 9.408, 18.352], [-11.537, 8.559, 17.907], [-14.427, 10.241, 21.363], [-14.426, 11.91, 22.621], [-14.426, 11.912, 24.355], [-12.98, 11.077, 24.848], [-14.427, 11.915, 20.124], [-14.421, 11.914, 18.393], [-12.978, 11.089, 17.916], [-8.641, 5.233, 21.373], [-8.64, 6.904, 22.62], [-8.642, 6.903, 24.354], [-7.197, 6.068, 24.848], [-8.637, 6.896, 20.117], [-8.634, 6.905, 18.384], [-7.183, 6.066, 17.893], [-10.086, 7.738, 21.366], [-10.09, 9.407, 22.616], [-10.089, 9.408, 24.351], [-8.643, 8.573, 24.847], [-10.09, 9.407, 20.108], [-10.085, 9.401, 18.36], [-8.634, 8.564, 17.923], [-11.536, 10.24, 21.362], [-11.534, 11.909, 22.62], [-11.534, 11.911, 24.354], [-10.088, 11.076, 24.848], [-11.532, 11.916, 20.122], [-11.534, 11.909, 18.394], [-10.09, 11.083, 17.904], [-5.751, 5.235, 21.371], [-5.75, 6.904, 22.621], [-5.751, 6.904, 24.356], [-4.305, 6.069, 24.85], [-5.748, 6.899, 20.117], [-5.74, 6.911, 18.381], [-4.294, 6.073, 17.895], [-7.195, 7.739, 21.368], [-7.198, 9.408, 22.62], [-7.197, 9.408, 24.354], [-5.751, 8.574, 24.849], [-7.196, 9.413, 20.118], [-7.194, 9.4, 18.38], [-5.744, 8.575, 17.928], [-8.644, 10.241, 21.366], [-8.642, 11.911, 22.621], [-8.642, 11.912, 24.355], [-7.196, 11.078, 24.849], [-8.641, 11.914, 20.118], [-8.649, 11.91, 18.391], [-7.208, 11.078, 17.888], [-2.86, 5.234, 21.368], [-2.859, 6.903, 22.622], [-2.859, 6.904, 24.356], [-1.413, 6.069, 24.849], [-2.86, 6.904, 20.121], [-2.85, 6.911, 18.387], [-1.407, 6.079, 17.908], [-4.304, 7.74, 21.371], [-4.305, 9.41, 22.622], [-4.305, 9.409, 24.356], [-2.858, 8.574, 24.849], [-4.303, 9.415, 20.125], [-4.306, 9.404, 18.395], [-2.858, 8.581, 17.925], [-5.752, 10.244, 21.371], [-5.751, 11.914, 22.621], [-5.75, 11.913, 24.355], [-4.304, 11.079, 24.848], [-5.755, 11.913, 20.113], [-5.763, 11.917, 18.383], [-4.326, 11.074, 17.887], [-0.696, 3.769, 15.554], [-0.031, -0.035, 15.478], [-3.293, 3.263, 15.542], [-2.632, -0.541, 15.513], [-5.897, 2.767, 15.545], [-5.251, -1.012, 15.534], [-8.505, 2.271, 15.537], [-7.866, -1.488, 15.519], [-11.11, 1.766, 15.543], [-10.46, -2.002, 15.477], [-12.787, 3.362, 14.137], [-12.082, -0.368, 14.139], [-2.379, 5.365, 14.128], [-1.668, 1.618, 14.148], [-4.996, 4.878, 14.129], [-4.269, 1.125, 14.153], [-7.604, 4.386, 14.14], [-6.873, 0.646, 14.15], [-10.198, 3.878, 14.143], [-9.477, 0.149, 14.138], [-10.411, -2.003, 12.716], [-11.134, 1.753, 12.716], [0.0, 0.0, 12.716], [-0.723, 3.757, 12.716], [-2.603, -0.501, 12.716], [-3.326, 3.256, 12.716], [-5.205, -1.002, 12.716], [-5.928, 2.755, 12.716], [-7.808, -1.503, 12.716], [-8.531, 2.254, 12.716], [-9.471, 0.125, 11.288], [-10.194, 3.882, 11.288], [-12.074, -0.376, 11.288], [-12.796, 3.381, 11.288], [-1.663, 1.628, 11.288], [-2.386, 5.384, 11.288], [-4.266, 1.127, 11.288], [-4.988, 4.884, 11.288], [-6.868, 0.626, 11.288], [-7.591, 4.383, 11.288], [-8.531, 2.254, 9.864], [-9.254, 6.011, 9.864], [-11.134, 1.753, 9.864], [-11.857, 5.51, 9.864], [-0.723, 3.757, 9.864], [-1.446, 7.513, 9.864], [-3.326, 3.256, 9.864], [-4.049, 7.012, 9.864], [-5.928, 2.755, 9.864], [-6.651, 6.512, 9.864], [-7.591, 4.383, 8.42], [-6.868, 0.626, 8.42], [-10.194, 3.882, 8.42], [-9.471, 0.125, 8.42], [-12.796, 3.381, 8.42], [-12.074, -0.376, 8.42], [-2.386, 5.384, 8.42], [-1.663, 1.628, 8.42], [-4.988, 4.884, 8.42], [-4.266, 1.127, 8.42], [-6.651, 6.512, 7.071], [-5.928, 2.755, 7.071], [-9.254, 6.011, 7.071], [-8.531, 2.254, 7.071], [-11.857, 5.51, 7.071], [-11.134, 1.753, 7.071], [-14.459, 5.009, 7.071], [-13.736, 1.252, 7.071], [-4.049, 7.012, 7.071], [-3.326, 3.256, 7.071]]}}], "run_times": ["starting structure from the learned potential PET-MAD, 2 runs (158 to 168 atoms): 119 to 169 s each on 16 vCPUs (AMD EPYC, Intel Xeon).", "r²SCAN+rVV10 relaxation in our DFT code, 2 runs (158 to 168 atoms): 698 to 2,122 s each on 60 vCPUs (AMD EPYC, Intel Xeon).", "r²SCAN+rVV10 single point in our DFT code, 2 runs (158 to 168 atoms): 241 to 450 s each on 60 vCPUs (AMD EPYC).", "r²SCAN+rVV10 single points on the whole and its two parts in our DFT code, 2 runs (158 to 168 atoms): 326 to 330 s each on 60 vCPUs (AMD EPYC).", "single point in r²SCAN+rVV10, in our DFT code, 2 runs (60 to 70 atoms): 69 to 95 s each on 16 vCPUs (AMD EPYC)."]}